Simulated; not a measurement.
{"material": "amorphous SiO₂/largely crystalline HfO₂ with an oxide layer of 75% Ac and 25% Gd", "family": "dipole layers between amorphous silica and largely crystalline hafnia", "design": {"dopant": "Gd", "codopant": "Ac", "share": 75}, "added_cations_1e14_per_cm2": {"Ac": 5.44, "Gd": 1.81}, "method": "Learned potentials made this structure. NEP89 quenched the two films, and PET-MAD relaxed them, and then, with every mass set to 25 u, melted the middle of the stack at 5000 K, held it at 3200 K for 4.5 ps, cooled it to 1400 K in 9 ps and then to 100 K, and relaxed it. r²SCAN in VASP at 420 eV (PAW, Γ point, dipole correction) then relaxed it for up to 12 steps, towards 0.12 eV/Å. Atoms tagged 0 stayed where the potentials put them, and those tagged 2 moved as one body. A threshold shift is the vacuum step of a blank, which is the same stack with a layer of HfO₂, less this stack's. The learned potential is poor for open 4f shells, so it melted Y in place of Gd, and only the DFT relaxation tells the two apart. There Gd is trivalent, with its 4f electrons held in the core, so their levels are left out of the gap. Our DFT code has no PAW file of Eu, Gd or Yb with 4f in the core, so VASP calculated these cells. The undoped ones are our DFT code's.", "check_against_measurements": "This method missed its check: for six elements, differences between mean shifts were 0.32 V off, where 0.25 was allowed and predicting no change gives 0.44. That supports a large change's direction, and not its size. The other quantities are unchecked. No measured shift was compared for Ac. Measured with Gd alone, in other stacks: about −0.35 V from a cap of unknown dose, though +0.11 V without the gate's silicon overlayer (Caraveo-Frescas et al., Applied Physics Letters, 2012).", "limits": "There is no silicon channel, gate metal or fixed charge, and the layer was put at the interface by hand. The potentials have no explicit long-range electrostatics. PET-MAD's energies favour large dipoles more than r²SCAN's do, so it probably exaggerates differences between layers. The slab's free faces can set its gap. The melt's height is fixed by an assumed volume for each oxide, which the added thickness mostly repeats.", "note": "This is one small glass. Its step scatters from glass to glass by 0.6 to 1.2 V, depending on the layer, so only the mean of many is a prediction. A state's shares are of its weight inside VASP's PAW spheres, and another division would give other shares.", "zero_of_the_shifts": "The blank only adds HfO₂ to HfO₂, which should shift nothing, yet its vacuum step lies 0.26 ± 0.05 V from that of the stack with no layer, for an unknown cause. So the zero of these shifts is unsure by about that much, and those from the blank were mostly more negative than the measured ones.", "threshold_shift_of_all_cells_V": {"mean": -0.62, "standard_error": 0.065, "cells": 128, "mean_from_the_stack_with_no_layer": -0.355}, "r2SCAN": {"vacuum_step_hafnia_less_silica_eV": -0.409, "slab_gap_eV": 3.734, "highest_filled_state_shares": {"O": 0.94, "Si": 0.0, "Hf": 0.05, "Ac": 0.01, "Gd": 0.0}, "lowest_empty_state_shares": {"O": 0.4, "Si": 0.13, "Hf": 0.13, "Ac": 0.24, "Gd": 0.09}, "threshold_shift_V": -1.449, "largest_force_left_eV_per_angstrom": 0.199, "dopants": {"Ac": {"effective_coordination_number": 5.64, "oxygen_bond_angstrom": 2.541, "share_of_its_oxygens_on_Si": 0.25, "share_of_its_oxygens_on_Hf": 0.82}, "Gd": {"effective_coordination_number": 4.39, "oxygen_bond_angstrom": 2.258, "share_of_its_oxygens_on_Si": 0.67, "share_of_its_oxygens_on_Hf": 0.33}}, "Si_O_Si_bridges": 42, "oxygens_on_one_Si": 12, "O_O_bonds": 0}, "structure_from_the_learned_potentials": {"cell_angstrom": [10.5, 10.5, 30.0], "elements": "O O Si O Si O O O O O Si Si O O O O O O O Si O O Si O O O O O Si O O O O Si O Si O Si O O Si O O O Si O O O Si O Si Si Si Si Si O O O O O O O O O Si Si Si Si O Si O Si Hf O O O Hf Hf O O O O O O Hf Hf O O O O O O O O O O O O O O O Hf Hf O O Hf Hf O O Hf Hf O O O Hf O O Hf Hf Hf O Hf O O O O O Hf O O Hf Hf O Hf O O O O Hf Hf O O Hf Hf O O O O Ac Ac O O O O Gd O O Ac Gd Ac Ac O Ac O", "tags": "00010011011110000011101100110101000001010110010010111111110011111000000011221221212122212111122122222211211112222122112211212112221121111212111211111111111111111111", "positions_angstrom": [[3.497, 2.172, 6.399], [4.709, 10.22, 8.726], [0.591, 2.062, 8.76], [7.568, 2.684, 9.679], [2.102, 1.363, 6.409], [1.678, 7.81, 5.301], [0.801, 2.421, 10.368], [2.862, 3.346, 11.85], [9.574, 1.588, 8.417], [8.792, 0.51, 10.603], [6.611, 3.985, 9.871], [0.262, 6.374, 11.986], [5.18, 3.769, 10.633], [1.025, 2.388, 5.743], [9.637, 4.157, 6.492], [4.038, 8.484, 5.953], [7.383, 0.137, 8.368], [5.687, 0.768, 6.559], [4.296, 8.252, 12.992], [3.898, 4.492, 11.289], [9.902, 6.37, 10.606], [10.448, 8.305, 9.034], [4.582, 0.972, 9.763], [7.242, 5.148, 10.904], [1.365, 6.654, 7.681], [8.922, 6.267, 8.112], [7.735, 7.584, 9.958], [2.429, 7.864, 9.954], [2.509, 8.99, 6.059], [7.466, 0.323, 12.812], [2.26, 10.498, 5.533], [3.329, 0.732, 10.722], [4.19, 7.248, 8.329], [8.236, 1.189, 9.236], [9.948, 6.637, 5.766], [6.011, 10.142, 7.7], [7.526, 5.428, 6.072], [3.778, 6.942, 9.804], [5.747, 3.474, 6.473], [5.158, 6.62, 14.769], [4.978, 2.168, 7.013], [1.035, 4.971, 11.704], [9.706, 6.222, 13.27], [4.911, 2.234, 8.656], [9.001, 5.64, 6.62], [1.031, 7.712, 12.447], [5.216, 6.1, 6.433], [1.629, 1.094, 7.957], [1.168, 3.342, 11.68], [0.963, 3.523, 8.12], [4.964, 6.804, 13.168], [9.258, 7.192, 9.393], [6.141, 1.204, 12.345], [4.537, 7.256, 16.172], [6.77, 6.756, 10.961], [3.275, 5.447, 10.159], [3.381, 9.786, 18.347], [0.24, 2.895, 12.916], [6.573, 4.87, 8.526], [2.074, 9.091, 7.611], [6.364, 2.709, 12.85], [5.907, 0.979, 10.754], [10.08, 10.486, 13.045], [5.204, 7.085, 10.585], [8.825, 10.261, 12.026], [6.244, 4.941, 6.919], [4.938, 7.596, 6.961], [1.471, 7.997, 8.607], [6.199, 8.6, 7.233], [1.042, 6.544, 6.082], [1.518, 5.007, 5.798], [0.704, 3.779, 6.518], [9.889, 6.967, 20.601], [4.715, 9.838, 20.975], [6.475, 6.314, 22.884], [9.975, 3.791, 22.694], [5.207, 0.022, 17.481], [8.224, 5.198, 23.176], [8.22, 9.078, 24.63], [10.238, 5.53, 19.126], [6.474, 3.789, 22.692], [1.258, 4.941, 21.122], [2.974, 6.313, 22.886], [8.765, 8.672, 12.073], [4.724, 5.199, 23.176], [1.223, 10.451, 23.162], [8.227, 6.639, 24.696], [6.229, 1.861, 18.012], [9.973, 1.07, 22.876], [3.338, 7.187, 19.395], [7.932, 0.152, 21.044], [0.734, 9.243, 15.141], [3.821, 1.644, 17.316], [4.722, 9.078, 24.634], [4.724, 6.638, 24.699], [0.722, 8.195, 17.964], [6.471, 9.042, 22.681], [4.722, 3.825, 24.645], [9.974, 6.316, 22.874], [4.722, 1.383, 24.691], [9.974, 9.044, 22.679], [6.475, 7.788, 24.267], [6.641, 9.088, 20.538], [6.249, 0.53, 15.704], [2.974, 9.039, 22.68], [9.918, 8.383, 13.796], [10.033, 3.922, 20.408], [1.28, 2.75, 19.639], [1.649, 10.479, 20.336], [1.223, 5.199, 23.175], [9.974, 7.786, 24.261], [1.225, 3.825, 24.647], [1.223, 1.382, 24.693], [4.308, 5.376, 12.63], [2.974, 7.788, 24.267], [2.973, 1.065, 22.875], [6.008, 4.297, 18.843], [2.465, 1.206, 18.922], [9.974, 2.532, 24.274], [6.473, 2.531, 24.272], [8.599, 5.231, 21.081], [5.029, 6.004, 19.404], [8.222, 3.824, 24.649], [3.142, 4.052, 16.136], [2.972, 3.789, 22.691], [4.58, 4.917, 21.09], [6.221, 7.218, 20.238], [4.722, 10.449, 23.16], [1.219, 6.637, 24.696], [6.473, 1.066, 22.878], [1.819, 9.196, 16.846], [2.91, 3.785, 20.627], [8.223, 1.382, 24.695], [2.855, 8.811, 20.475], [1.126, 7.82, 20.809], [8.936, 0.93, 16.988], [2.92, 7.507, 16.199], [1.222, 9.077, 24.633], [4.712, 3.534, 17.446], [8.223, 10.452, 23.161], [8.887, 2.471, 19.766], [8.297, 8.607, 14.832], [7.414, 1.994, 16.353], [2.974, 2.531, 24.27], [3.925, 2.13, 20.068], [8.731, 2.892, 15.073], [6.538, 9.828, 18.693], [5.884, 3.402, 15.821], [6.551, 2.521, 20.427], [8.464, 4.064, 13.183], [2.428, 0.992, 14.046], [1.187, 0.579, 17.4], [8.698, 8.351, 19.99], [5.137, 8.787, 16.213], [6.379, 9.28, 14.36], [4.958, 6.232, 17.314], [3.356, 4.532, 18.804], [3.986, 2.829, 14.33], [2.98, 10.063, 12.542], [9.553, 0.06, 19.164], [1.762, 5.91, 17.787], [4.962, 0.461, 13.171], [0.224, 1.284, 15.069], [6.556, 6.918, 12.607]]}, "structure_after_r2SCAN": {"cell_angstrom": [10.5, 10.5, 30.0], "elements": "O O Si O Si O O O O O Si Si O O O O O O O Si O O Si O O O O O Si O O O O Si O Si O Si O O Si O O O Si O O O Si O Si Si Si Si Si O O O O O O O O O Si Si Si Si O Si O Si Hf O O O Hf Hf O O O O O O Hf Hf O O O O O O O O O O O O O O O Hf Hf O O Hf Hf O O Hf Hf O O O Hf O O Hf Hf Hf O Hf O O O O O Hf O O Hf Hf O Hf O O O O Hf Hf O O Hf Hf O O O O Ac Ac O O O O Gd O O Ac Gd Ac Ac O Ac O", "tags": "00010011011110000011101100110101000001010110010010111111110011111000000011221221212122212111122122222211211112222122112211212112221121111212111211111111111111111111", "positions_angstrom": [[3.497, 2.172, 6.399], [4.709, 10.22, 8.726], [0.591, 2.062, 8.76], [7.578, 2.67, 9.63], [2.102, 1.363, 6.409], [1.678, 7.81, 5.301], [0.812, 2.364, 10.356], [2.904, 3.231, 11.785], [9.574, 1.588, 8.417], [8.834, 0.506, 10.595], [6.64, 3.961, 9.87], [0.363, 6.275, 11.915], [5.229, 3.689, 10.638], [1.025, 2.388, 5.743], [9.637, 4.157, 6.492], [4.038, 8.484, 5.953], [7.383, 0.137, 8.368], [5.687, 0.768, 6.559], [4.32, 8.081, 13.077], [3.907, 4.394, 11.225], [9.994, 6.266, 10.533], [10.448, 8.305, 9.034], [4.599, 0.96, 9.773], [7.29, 5.09, 10.904], [1.365, 6.654, 7.681], [8.922, 6.267, 8.112], [7.756, 7.527, 9.974], [2.442, 7.801, 9.936], [2.509, 8.99, 6.059], [7.492, 0.022, 12.71], [2.26, 10.498, 5.533], [3.35, 0.691, 10.716], [4.19, 7.248, 8.329], [8.236, 1.189, 9.236], [9.948, 6.637, 5.766], [6.011, 10.142, 7.7], [7.526, 5.428, 6.072], [3.79, 6.876, 9.792], [5.747, 3.474, 6.473], [5.248, 6.276, 14.721], [4.978, 2.168, 7.013], [1.149, 4.887, 11.634], [9.845, 6.13, 13.208], [4.911, 2.234, 8.656], [9.001, 5.64, 6.62], [1.171, 7.6, 12.356], [5.216, 6.1, 6.433], [1.629, 1.094, 7.957], [1.213, 3.26, 11.674], [0.963, 3.523, 8.12], [4.986, 6.637, 13.166], [9.285, 7.164, 9.418], [6.234, 1.015, 12.307], [4.69, 6.86, 16.174], [6.789, 6.684, 10.956], [3.327, 5.352, 10.068], [3.523, 9.242, 18.325], [0.288, 2.847, 12.919], [6.573, 4.87, 8.526], [2.074, 9.091, 7.611], [6.556, 2.507, 12.804], [5.958, 0.9, 10.706], [10.116, 10.416, 13.061], [5.218, 7.017, 10.574], [8.932, 10.151, 11.968], [6.244, 4.941, 6.919], [4.938, 7.596, 6.961], [1.471, 7.997, 8.607], [6.199, 8.6, 7.233], [1.042, 6.544, 6.082], [1.518, 5.007, 5.798], [0.704, 3.779, 6.518], [10.05, 6.33, 20.577], [4.913, 9.212, 20.936], [6.685, 5.642, 22.814], [10.185, 3.119, 22.624], [5.381, -0.456, 17.464], [8.435, 4.527, 23.106], [8.431, 8.406, 24.56], [10.392, 4.926, 19.079], [6.685, 3.118, 22.622], [1.456, 4.337, 21.064], [3.185, 5.641, 22.816], [9.027, 8.563, 11.908], [4.934, 4.528, 23.106], [1.433, 9.779, 23.092], [8.438, 5.967, 24.626], [6.361, 1.354, 17.976], [10.184, 0.398, 22.806], [3.6, 6.653, 19.378], [8.155, -0.513, 21.0], [0.973, 9.034, 15.004], [3.933, 1.076, 17.302], [4.932, 8.407, 24.564], [4.935, 5.966, 24.629], [0.783, 7.769, 17.74], [6.682, 8.37, 22.611], [4.933, 3.153, 24.575], [10.185, 5.644, 22.804], [4.932, 0.711, 24.621], [10.185, 8.373, 22.609], [6.685, 7.116, 24.197], [6.844, 8.474, 20.482], [6.402, 0.129, 15.7], [3.185, 8.368, 22.61], [10.085, 8.277, 13.703], [10.245, 3.295, 20.328], [1.492, 2.186, 19.616], [1.848, 9.896, 20.376], [1.434, 4.527, 23.105], [10.185, 7.115, 24.191], [1.435, 3.153, 24.577], [1.434, 0.71, 24.623], [4.315, 5.266, 12.559], [3.185, 7.116, 24.197], [3.184, 0.394, 22.805], [6.182, 3.758, 18.723], [2.623, 0.617, 18.942], [10.185, 1.86, 24.204], [6.684, 1.86, 24.202], [8.792, 4.556, 21.041], [5.251, 5.433, 19.344], [8.433, 3.153, 24.579], [3.248, 3.591, 16.184], [3.183, 3.117, 22.621], [4.811, 4.302, 21.035], [6.459, 6.602, 20.202], [4.933, 9.778, 23.09], [1.43, 5.966, 24.626], [6.684, 0.394, 22.808], [1.969, 8.786, 16.746], [3.12, 3.22, 20.572], [8.434, 0.711, 24.625], [3.058, 8.236, 20.428], [1.298, 7.182, 20.574], [9.072, 0.486, 16.83], [3.071, 7.102, 16.17], [1.433, 8.406, 24.563], [4.787, 2.952, 17.46], [8.434, 9.781, 23.091], [9.104, 1.859, 19.671], [8.453, 8.294, 14.714], [7.535, 1.609, 16.363], [3.184, 1.86, 24.2], [4.126, 1.584, 19.965], [8.846, 2.685, 15.194], [6.708, 9.328, 18.681], [5.958, 2.936, 15.822], [6.772, 1.969, 20.379], [8.527, 3.959, 13.355], [2.51, 0.895, 13.965], [1.323, 0.104, 17.423], [8.865, 7.691, 19.943], [5.319, 8.373, 16.2], [6.496, 8.98, 14.298], [5.138, 5.83, 17.29], [3.555, 4.035, 18.795], [4.137, 2.653, 14.232], [2.99, 9.905, 12.53], [9.674, -0.603, 18.994], [1.942, 5.471, 17.827], [5.029, 0.31, 13.121], [0.382, 1.118, 15.172], [6.577, 6.851, 12.594]]}, "run_times": ["melt and quench of 2 cells with the learned potential PET-MAD, 64 runs (164 atoms): 2,941 to 5,178 s each on 4 vCPUs (AMD EPYC, Intel Xeon).", "r²SCAN relaxation in VASP, 128 runs (164 atoms): 1,108 to 4,688 s each on 16 vCPUs (AMD EPYC, Intel Xeon).", "HSE06 single point in VASP, 4 runs (164 atoms): 1,620 to 2,258 s each on 16 vCPUs (AMD EPYC, Intel Xeon)."]}